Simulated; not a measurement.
{"formula": "Ba5Bi4", "space_group": "Cmce", "property": "Bader charges", "method": {"name": "r²SCAN+rVV10, with Bader's analysis of the density", "program": "our DFT code", "known_error": "In our tests on over 100 crystals, our DFT code's and VASP's mean charges of an element differed by 0.01 e in the median, and by about 0.3 e at most, in perchlorates, where our DFT code's match a calculation with all the electrons."}, "notes": ["Sites are numbered by element in the order of the structure's list, and are given only where an element's atoms differ by 0.05 e or more.", "A Bader charge is not an oxidation state: in a salt it's usually smaller, and in an alloy it also counts how the atoms share the space.", "Our own script averages the atoms' charges, and gives any maximum of the density on a bond between two like atoms of a non-metal or metalloid to those atoms.", "The values leave out spin–orbit coupling.", "The remaining notes are on the crystal's structure and ground state.", "The ground state's two gaps alone don't show whether spin–orbit coupling has inverted the bands.", "Without spin–orbit coupling, the gap in r²SCAN+rVV10 of a compound of Pb, Bi or Po can be far wider than the real one, as it is in PbTe and Bi₂Te₃.", "With spin–orbit coupling a gap in r²SCAN+rVV10 is usually too narrow, unless the bands are inverted, so it needn't be nearer the real one than the gap without."], "structure": {"cell": {"a": 18.035, "b": 9.2, "c": 9.244}, "sites": [["Ba", "4a", 0, 0, 0], ["Ba", "16g", 0.146, 0.1689, 0.335], ["Bi", "8d", 0.199, 0, 0], ["Bi", "8f", 0, 0.1175, 0.6176]], "relaxed_in": "r²SCAN+rVV10", "starting_structure": "a guess, made by putting other elements into another crystal's structure, and relaxing or resizing it with learned potentials"}, "values": {"mean_charges_e": {"Ba": 1.24, "Bi": -1.55}, "charges_of_unlike_sites_e": {"Bi1": -1.8, "Bi2": -1.3}, "mean_basin_volumes_Å3": {"Ba": 31.8, "Bi": 56.0}}, "ground_state": {"method": "r²SCAN+rVV10", "program": "our DFT code", "energy_above_hull_meV_per_atom": 0, "magnetic_order": "none"}, "run_times": {"this_property": ["Our DFT code, r²SCAN+rVV10 single point with Bader charges (18 atoms, 48 k-points): 17 s on 16 vCPUs (AMD EPYC)."]}}